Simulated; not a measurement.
{"formula": "NdMoBO6", "space_group": "P2_1/c", "property": "effective masses", "method": {"name": "r²SCAN without spin–orbit coupling or phonons, as the bare bands' conductivity masses, averaged over each edge's carriers at 300 K", "program": "Our DFT code and BoltzTraP2 26.3.1"}, "notes": ["A carrier's mass is the harmonic mean over directions.", "The distance to the next band is the least at one k-point, among the states within 0.1 eV of the edge.", "Real 4f levels, which are left out, can lie within the gap, and then take the place of a band edge.", "Coordinates of k are in the reciprocal axes of the conventional cell.", "The remaining notes are on the crystal's structure and ground state.", "Nd is calculated as trivalent, with its 4f electrons held in the core, so their moment and levels are left out. Its PAW file is pslibrary's, regenerated with an added f projector that was set by agreement with VASP.", "The gap in r²SCAN is usually too narrow, but the 4f levels that are left out, above all Pr's and Tb's, can really lie inside a wide gap, and make the real one narrower still."], "caution": "Some of these results are doubtful; see the notes after them.", "structure": {"cell": {"a": 10.204, "b": 4.137, "c": 11.905, "beta": 116.6}, "sites": [["Nd", "4e", 0.1958, 0.2073, 0.0292], ["Mo", "4e", 0.3541, 0.6981, 0.8167], ["B", "4e", 0.0024, 0.6654, 0.8088], ["O", "4e", 0.0016, 0.7274, 0.4137], ["O", "4e", 0.0321, 0.1609, 0.3012], ["O", "4e", 0.2627, 0.7162, 0.4108], ["O", "4e", 0.2572, 0.7128, 0.1488], ["O", "4e", 0.3369, 0.2231, 0.2999], ["O", "4e", 0.4572, 0.2263, 0.1076]], "relaxed_in": "r²SCAN", "starting_structure": "a measured one from the Crystallography Open Database"}, "values": {"electron_mass_mₑ": 5.2, "electron_masses_by_direction_mₑ": {"along b": 2.8, "at 6° from c": 6.0, "at 6° from the normal to the bc plane": 20}, "electron_density_of_states_mass_mₑ": 6.7, "effective_density_of_conduction_states_at_300_K_per_cm3": 4.4e+20, "conduction_bottom_at": "near k = (0.35, 0, −0.15)", "distance_to_the_next_conduction_band_eV": 0.0, "hole_mass_mₑ": 4.6, "hole_masses_by_direction_mₑ": {"along b": 2.0, "at 10° from a": 8.7, "at 10° from the normal to the ab plane": 23}, "hole_density_of_states_mass_mₑ": 6.8, "effective_density_of_valence_states_at_300_K_per_cm3": 4.5e+20, "valence_top_at": "zone-boundary point k = (0, 0.5, 0)", "distance_to_the_next_valence_band_eV": 0.0}, "ground_state": {"method": "r²SCAN", "program": "our DFT code", "energy_above_hull_meV_per_atom": 14, "magnetic_order_without_4f_moments": "none"}, "notes_on_the_results": {"notes": ["Two bands meet at the valence top, to within 5 meV."], "on_the_method": {"known_error": "We have no test on bands as narrow as its electrons' and holes', whose masses depend strongly on the functional, and whose real carriers often hop as small polarons."}}, "run_times": {"this_property": ["Our DFT code, r²SCAN single point with band energies, 5 runs (36 atoms, 24 k-points): from 18 s (bands at 39 k-points) to 50 s (bands at 320 k-points) on 16 vCPUs (AMD EPYC), summing to 3.0 min.", "Our DFT code, r²SCAN single point with band energies (36 atoms, 24 k-points, bands at 2 k-points): 21 s on 4 vCPUs (AMD EPYC).", "BoltzTraP2, band interpolation and Boltzmann transport (36 atoms, 20 bands, 404 irreducible k-points): 7 s on 4 vCPUs (Intel Xeon).", "Together these used 49 vCPU-minutes."]}}